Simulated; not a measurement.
{"formula": "GeSe", "space_group": "R3m", "property": "relaxed structure and formation energy", "method": {"name": "r²SCAN", "program": "dft", "known_error": "On layered and molecular crystals in our tests, it missed measured formation enthalpies by 0.09 eV per atom on average, and without dispersion forces made volumes 4% too large. Its competing phases and elements may have used any of our builds. Put on one zero, their energies agreed within 0.13 meV per atom in nine of ten, but about one magnetic run in fifty ended in another state."}, "notes": ["A learned potential took the relaxation's first steps, and DFT finished it. No distortion of lower symmetry was looked for, except any that an order of spins or orbitals brings, so the crystal may be unstable against one.", "The hull is built from a list of measured and predicted phases of these elements, in the same method. Most of those were relaxed by a learned potential and then loosely by DFT, which in a few left the potential's cell as it was.", "The formation energy is relative to diamond Ge and trigonal Se."], "caution": "Some of these results are doubtful; see the notes after them.", "values": {"formation_energy_eV_per_atom": -0.17, "energy_above_hull_meV_per_atom": 68, "cohesive_energy_eV_per_atom": 3.37, "band_gap_eV": 0.46, "gap_is_direct": false, "least_direct_gap_eV": 0.67, "density_g_per_cm3": 5.28, "volume_Å3_per_atom": 23.83, "magnetic_order": "none", "dimensions_of_bonding": 2, "is_polar": true, "nearest_neighbours_Å": {"Ge–Se": 2.62}, "neighbours": {"Ge": "6 Se (3 at 2.62 and 3 at 3.20 Å) [GeSe₃ trigonal pyramid]", "Se": "6 Ge (3 at 2.62 and 3 at 3.20 Å)"}, "shortest_distances_of_other_pairs_Å": {"Ge–Ge": 3.91}, "lowest_mixture_of_other_formulas": [{"formula": "GeSe2", "space_group": "P2_1/c", "share_of_atoms": 0.75, "formation_energy_eV_per_atom": -0.317, "structure_is_from": "the Materials Project"}, {"formula": "Ge", "share_of_atoms": 0.25}], "energy_above_that_mixture_meV_per_atom": 68}, "measured": ["Measured on GeSe (Pnma): band gap 1.0 eV (single crystal, optical absorption).", "Measured on GeSe (Pnma): band gap 1.13 eV (single crystal, room-temperature absorption).", "Measured on GeSe (Pnma): cohesive energy 642 kJ/mol (heats of formation).", "Measured on GeSe (Pnma): cohesive energy 642 kJ/mol, or 3.33 eV per atom (heats of formation).", "Measured on GeSe (orthorhombic, Pnma): density 5.6 g/cm³ (298 K).", "Measured on GeSe (Pnma): density 5.6 g/cm³.", "Measured on GeSe (Pnma): formation enthalpy -50.3 kJ/mol, or -0.26066 eV/atom (298.15 K).", "Measured on GeSe (Pnma): formation enthalpy -50.3 kJ/mol (298.15 K).", "Measured on GeSe (orthorhombic layered, Pnma): smallest direct gap 1.21 eV (300 K, photoreflectance).", "Measured on GeSe (Pnma): volume 22.91 Å³/atom (diffraction).", "Measured on GeSe (Pnma): volume 22.57 Å³/atom (diffraction)."], "structure": {"cell": {"a": 3.914, "c": 10.776}, "sites": [["Ge", "3a", 0, 0, 0], ["Se", "3a", 0, 0, 0.4569]], "relaxed_in": "r²SCAN", "before_relaxation": {"source": "a calculated one from the Alexandria database", "space_group": "R3m", "cell": {"a": 3.975, "c": 10.335}, "sites": [["Ge", "3a", 0, 0, 0], ["Se", "3a", 0, 0, 0.4664]]}}, "notes_on_the_results": {"notes": ["With a gap as narrow as this crystal's, r²SCAN can put the wrong valley lowest, as it does in Ge.", "Through its 6 Se, Ge shares edges with 12 Ge, and corners with 6 Ge (Ge–Se–Ge 165°).", "The strongest bonds, judged by their lengths, form layers, and the shortest contact between those is Ge–Se at 3.20 Å. The longer bonds between the layers would make it count as three-dimensional if all were about 0.1 Å shorter, so calling it layered says little about how firmly the layers hold.", "Another structure of this formula, one from Alexandria in space group R-3m, lies 64 meV per atom below the crystal. That structure has a formation energy of −0.234 eV per atom and 25.2 Å³ per atom, and is listed with 4 atoms in its primitive cell. On its own mesh of k-points, that structure's gap is 0.4 eV in r²SCAN (a full calculation, which looks between those k-points, may find it up to 1 eV narrower, or closed).", "Another structure of this formula, a measured one (COD 1528768) in space group Pnma, lies 31 meV per atom below the crystal.", "The relaxed crystal is itself among the listed phases, one built by analogy with a form of GeTe.", "No moments survive from a start with parallel spins.", "The band gap is indirect, from a point near k = (0.12, 0, 1.08) to the zone-boundary point k = (0.5, 0, 0.5). The least direct gap lies at the zone-boundary point k = (0.5, 0, 0.5). Here k is in the reciprocal axes of the conventional cell.", "In r²SCAN, a gap as narrow as this crystal's is often half the real one, or less."]}, "run_times": {"relaxation_and_ground_state": ["The learned potential PET-MAD, first guess at the structure, which DFT may not use (2 atoms): 17 s on 4 vCPUs (Intel Xeon).", "r²SCAN single point (2 atoms, 6×6×6 k-mesh, spin-polarised): 5 s on 4 vCPUs (AMD EPYC).", "r²SCAN relaxation, 2 runs (2 atoms): 5 s (432 k-points, 8 steps) and 13 s (800 k-points, 6 steps) on 4 vCPUs (AMD EPYC).", "r²SCAN single point with band energies, 3 runs (2 atoms, 448 k-points): from 3 s (bands at 12 k-points) to 9 s (bands at 279 k-points) on 4 vCPUs (AMD EPYC), summing to 16 s.", "Together these used 3.7 vCPU-minutes."]}}